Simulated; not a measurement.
{"formula": "TiB2", "space_group": "P6/mmm", "property": "the elastic constants, and the bulk, shear and Young's moduli, in HSE06+D3", "method": {"name": "small strains in HSE06, starting from the crystal as relaxed in HSE06+D3", "program": "dft", "run_in": "HSE06+D3", "as_run": ["The DFT code strained the relaxed crystal in HSE06+D3. Its stresses are corrected for a coarse k-mesh by runs of r²SCAN+rVV10. r²SCAN has next to no gap there, so that correction is rough."], "in_general": "The crystal is relaxed in HSE06, with D3 dispersion if its ground state is in HSE06+D3 or has layers, chains or molecules, and strained slightly along each independent direction, in its magnetic order. Each cell's atoms are relaxed on a coarse k-mesh, and r²SCAN's change of stress on a fine one corrects for that, except in magnetic, correlated or nearly gapless insulators. The moduli are Hill's means at 0 K. The DFT code relaxes the crystal and each strained cell's atoms, and gives the stresses. Our own scripts combine them and fit the constants."}, "caution": "Some of these results are doubtful; see the notes after them.", "values": {"bulk_modulus_in_HSE06+D3_in_GPa": 293, "shear_modulus_in_HSE06+D3_in_GPa": 307, "Young's_modulus_in_HSE06+D3_in_GPa": 682}, "structure": {"cell": {"a": 2.981, "c": 3.153}, "sites": [["Ti", "1a", 0, 0, 0], ["B", "2d", "1/3", "2/3", 0.5]], "relaxed_in": "HSE06+D3", "starting_structure": "a measured one from the Crystallography Open Database"}, "notes_on_the_results": {"notes": ["The DFT code strained the relaxed crystal in HSE06+D3. Its stresses are corrected for a coarse k-mesh by runs of r²SCAN+rVV10. r²SCAN has next to no gap there, so that correction is rough.", "Elastic constants in GPa (atoms relaxed under strains of about 2%, x along a and y in the plane of a and b): C₁₁ = 758, C₁₂ = 69.5, C₁₃ = 117, C₃₃ = 531, C₄₄ = 312.", "A polycrystal, by Hill's mean: bulk modulus 293 GPa, shear modulus 307 GPa, Young's modulus 682 GPa, Poisson's ratio 0.11.", "With 1,584 k-points on the coarse mesh in place of 1,210, the bulk and shear moduli are 293 and 306 GPa, and single strains' stiffnesses move by up to 1%.", "Held at the hybrid's lattice and not its own, and with its atoms relaxed, r²SCAN+rVV10 gives a bulk modulus of 315 GPa and a shear modulus of 303 GPa."], "on_the_method": {"caveats": ["With 1,584 k-points on the coarse mesh in place of 1,210, the bulk and shear moduli are 293 and 306 GPa, and single strains' stiffnesses move by up to 1%."]}}, "run_times": {"this_calculation": ["r²SCAN+rVV10 relaxation in a fixed cell for the elastic constants, 5 runs (3 atoms, 14,375 k-points): from 2 s (1 step) to 27 s (3 steps) on 16 vCPUs, summing to 51 s.", "HSE06+D3 relaxation in a fixed cell for the elastic constants, 4 runs (3 atoms, 1,210 k-points): from 13 s (1 step) to 2.6 min (3 steps) on 16 vCPUs (AMD EPYC), summing to 4.1 min.", "r²SCAN+rVV10 single point for the elastic constants, 10 runs (3 atoms): from 1 s to 5 s (both of those: 1,210 k-points) on 4 vCPUs, summing to 29 s.", "r²SCAN+rVV10 single point for the elastic constants, 2 runs (3 atoms, 14,375 k-points): 11 to 15 s each on 16 vCPUs (AMD EPYC).", "HSE06+D3 single point for the elastic constants, 4 runs (3 atoms, 1,584 k-points): 21 to 58 s each on 16 vCPUs, summing to 2.9 min.", "Together these used 2.2 vCPU-hours."]}}